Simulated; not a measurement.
{"formula": "Hf6NiSi2", "space_group": "P-62m", "property": "optical response and colour of a metal", "method": {"name": "r²SCAN", "program": "dft", "known_error": "In our tests on 21 metals, its reflectance near 633 nm missed the measured one by 4 percentage points in the median, but by 19 to 28 in copper, TiN and AuAl₂, and in an earlier test by 38 in VN."}, "notes": ["The spectrum is that of independent particles, without local fields or spin–orbit coupling. The free electrons' damping isn't calculated, but taken as 0.1 eV. The transitions between bands are smeared by 0.1 eV, and their lifetimes, which would smooth peaks and dips, are left out.", "A reflectance is a flat surface's at normal incidence, and the colour is that of its mirror reflection in daylight. They and ε are means over polarisations. The film is free-standing and has that mean ε, and the sunlight is AM1.5G. The sphere is far smaller than the wavelength, and a value for a range is a mean over photon energy.", "The lowest plasmon is taken as the first energy at which ε₁ rises through zero with an ε₂ under 2, or under 5 if that zero is sharp. The strongest peak of energy loss can lie far higher. Over 8 eV ε₁ often grazes zero, so the plasmon can be many eV wide, and another zero could have counted. Its energy hasn't been tested against measurement."], "structure": {"cell": {"a": 7.456, "c": 3.464}, "sites": [["Hf", "3f", 0.4083, 0, 0], ["Hf", "3g", 0.7471, 0, 0.5], ["Ni", "1a", 0, 0, 0], ["Si", "2d", "1/3", "2/3", 0.5]], "relaxed_in": "r²SCAN", "starting_structure": "a calculated one from the Alexandria database"}, "values": {"unscreened_plasma_energy_of_free_electrons_eV": 3.69, "least_unscreened_plasma_energy_over_polarisations_eV": 2.16, "polarisation_of_plasmon_and_onset": "along c", "lowest_plasmon_eV": 18.48, "interband_onset_eV": null, "reflectance_percent": {"450 nm": 51, "550 nm": 50, "633 nm": 56, "650 nm": 56}, "permittivity_at_633_nm": {"ε1": -0.58, "ε2": 22}, "interband_ε2": {"0.5 eV": 79, "0.75 eV": 32, "1 eV": 24, "1.25 eV": 23, "1.5 eV": 24, "2 eV": 21, "3 eV": 14, "5 eV": 8.6}, "plasmonic_quality_−ε1/ε2_at_633_nm": 0.03, "colour_CIELAB": {"L*": 77, "a*": 3, "b*": 1, "C*": 3}, "sunlight_absorbed_by_an_opaque_piece_percent": 44, "daylight_through_a_10_nm_film_percent": 24, "width_of_hyperbolic_range_eV": 0.0, "absorption_of_a_small_sphere_in_water_um2_per_um3": {"400 to 700 nm": 14, "700 to 1350 nm": 5.0}, "mean_interband_ε2_from_800_to_2500_nm": 31}, "ground_state": {"method": "r²SCAN", "program": "dft", "energy_above_hull_meV_per_atom": 68, "magnetic_order": "none"}, "notes_on_the_results": {"notes": ["The free electrons' plasma energy is 3.69 eV (2.2 across c and 5.6 along c). The plasmon is given for light polarised along c, where the crystal conducts best. That polarisation's ε₁ first rises through zero at 1.49 eV, but with an ε₂ of 19 that is too damped to count as a plasmon. The lowest zero that is sharp, or has little loss, is the plasmon at 18.48 eV.", "For light polarised along c, the ε₂ of the transitions between bands is already over 1 at 0.3 eV, the lowest energy that is looked at, so no onset is given. A clear window, in which it stays under 1 just above the plasmon, is looked for only where the plasmon lies under 5 eV.", "At 633 nm, by axis, ε is 0.44 + 20i across c and −2.6 + 26i along c. Depending on the polarisation, it reflects 54% across c and 60% along c, a contrast of 6 points.", "The absorption of a small sphere of it in water has no strong, clear peak between 0.5 and 5 eV, but rises to 54 μm² per μm³ by 5 eV. The sphere's plasmon needs ε₁ near −3.5 and a small ε₂.", "From 1.89 eV to 3.46 eV, ε₁ is negative for one polarisation and positive for another, and that is the widest of several such stretches. But to count as hyperbolic it has to be larger in size than ε₂ in both, and no such range is 0.05 eV wide. Within that stretch it comes nearest at 2.39 eV, where ε is 5.2 + 18i across c and −5.3 + 18i along c."]}, "run_times": {"this_property": ["r²SCAN single point with independent-particle optics (9 atoms, 468 k-points, 178 bands, k·p interpolation between the k-points): 4.3 min on 4 vCPUs (Intel Xeon)."]}}